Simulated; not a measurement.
{"formula": "FeHBr4", "space_group": "Cc", "property": "altermagnetism and spin splitting", "method": {"name": "r²SCAN+U+rVV10 (U = 2.5 eV on Fe)", "program": "dft", "known_error": "Its classing of a given order agreed with a second analysis for all 137 antiferromagnets in our tests, so it is as sure as the calculated order and structure."}, "notes": ["These values belong to the calculated collinear order, which may well not be the real one, and another order would have others.", "In the calculated order, spins are opposed in half of the Fe–Fe pairs at 4.85 Å and in half at 5.07 Å. The real crystal's pattern can be another.", "The remaining notes are on the crystal's structure and ground state.", "In our tests on five chlorides and bromides, the gap in r²SCAN with a U was up to 1.5 eV too narrow.", "r²SCAN+U+rVV10 can choose the wrong magnetic order, or give one to a crystal that really has none."], "caution": "The crystal's structure or ground state is in some doubt; see the notes after the results.", "structure": {"cell": {"a": 8.712, "b": 12.371, "c": 7.736, "beta": 124.12}, "sites": [["Fe", "4a", 0, 0.1323, 0], ["H", "4a", 0.0795, 0.3526, 0.2479], ["Br", "4a", 0.035, 0.2518, 0.7984], ["Br", "4a", 0.2169, -0.0006, 0.1744], ["Br", "4a", 0.1981, 0.4609, 0.2761], ["Br", "4a", 0.4574, 0.2668, 0.738]], "relaxed_in": "r²SCAN+U+rVV10 (U = 2.5 eV on Fe)", "starting_structure": "a calculated one from the Alexandria database"}, "values": {"is_altermagnet": false, "largest_spin_moment_within_a_sphere_μB": 3.84, "best_other_order_less_best_altermagnet_meV_per_magnetic_atom": -2.8}, "ground_state": {"method": "r²SCAN+U+rVV10", "program": "dft", "energy_above_hull_meV_per_atom": 76, "magnetic_order": "antiferromagnetic"}, "notes_on_the_results": {"notes": ["It isn't an altermagnet, since a translation takes one spin's atoms to the other's, which makes the two spins' bands the same at every k-point. Of the orders that were searched, the best altermagnet lies 2.8 meV per Fe higher. That compares the best order of each sort on the structure and k-points of the search's rougher runs, and so leaves out what each gains by relaxing.", "The remaining notes are on the crystal's structure and ground state.", "The crystal's relaxation moved far from the starting structure.", "In its magnetic order, a distortion strains the crystal by up to 0.3% and shifts atoms by up to 0.01 Å, which is averaged out in the structure that is given."]}}